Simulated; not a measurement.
{"formula": "LaMg2Zn3", "space_group": "P6/mmm", "property": "optical response and colour of a metal", "method": {"name": "r²SCAN", "program": "dft", "known_error": "In our tests on 21 metals, its reflectance near 633 nm missed the measured one by 4 percentage points in the median, but by 19 to 28 in copper, TiN and AuAl₂, and in an earlier test by 38 in VN."}, "notes": ["The spectrum is that of independent particles, without local fields or spin–orbit coupling. The free electrons' damping isn't calculated, but taken as 0.1 eV. The transitions between bands are smeared by 0.1 eV, and their lifetimes, which would smooth peaks and dips, are left out.", "A reflectance is a flat surface's at normal incidence, and the colour is that of its mirror reflection in daylight. They and ε are means over polarisations. The film is free-standing and has that mean ε, and the sunlight is AM1.5G. The sphere is far smaller than the wavelength, and a value for a range is a mean over photon energy.", "r²SCAN misplaces the f levels of La, so the transitions from or to them are unreliable.", "The lowest plasmon is taken as the first energy at which ε₁ rises through zero with an ε₂ under 2, or under 5 if that zero is sharp. The strongest peak of energy loss can lie far higher. Over 8 eV ε₁ often grazes zero, so the plasmon can be many eV wide, and another zero could have counted. Its energy hasn't been tested against measurement."], "values": {"unscreened_plasma_energy_of_free_electrons_eV": 4.31, "least_unscreened_plasma_energy_over_polarisations_eV": 4.07, "polarisation_of_plasmon_and_onset": "along c", "lowest_plasmon_eV": 11.34, "interband_onset_eV": null, "reflectance_percent": {"450 nm": 59, "550 nm": 71, "633 nm": 69, "650 nm": 68}, "permittivity_at_633_nm": {"ε1": -14, "ε2": 32}, "interband_ε2": {"0.5 eV": 69, "0.75 eV": 40, "1 eV": 33, "1.25 eV": 25, "1.5 eV": 34, "2 eV": 30, "3 eV": 10, "5 eV": 4.2}, "plasmonic_quality_−ε1/ε2_at_633_nm": 0.44, "colour_CIELAB": {"L*": 87, "a*": -4, "b*": 9, "C*": 10}, "sunlight_absorbed_by_an_opaque_piece_percent": 35, "daylight_through_a_10_nm_film_percent": 19, "width_of_hyperbolic_range_eV": 0.0, "absorption_of_a_small_sphere_in_water_um2_per_um3": {"400 to 700 nm": 16, "700 to 1350 nm": 4.3}, "mean_interband_ε2_from_800_to_2500_nm": 36}, "structure": {"cell": {"a": 5.651, "c": 4.418}, "sites": [["La", "1a", 0, 0, 0], ["Mg", "2c", "1/3", "2/3", 0], ["Zn", "3g", 0.5, 0, 0.5]], "relaxed_in": "r²SCAN", "starting_structure": "a calculated one from the Alexandria database"}, "ground_state": {"method": "r²SCAN", "program": "dft", "energy_above_hull_meV_per_atom": 54, "magnetic_order": "none"}, "notes_on_the_results": {"notes": ["The free electrons' plasma energy is 4.31 eV (4.1 across c and 4.8 along c). The plasmon is given for light polarised along c, where the crystal conducts best. That polarisation's ε₁ first rises through zero at 1.61 eV, but with an ε₂ of 23 that is too damped to count as a plasmon. The lowest zero that is sharp, or has little loss, is the plasmon at 11.34 eV.", "Up to 8 eV, the mean ε₂ of the transitions between bands has local peaks of 39 at 1.7 eV and 13 at 3.6 eV. For light polarised along c, the ε₂ of the transitions between bands is already over 1 at 0.3 eV, the lowest energy that is looked at, so no onset is given. A clear window, in which it stays under 1 just above the plasmon, is looked for only where the plasmon lies under 5 eV.", "At 633 nm, depending on the polarisation, it reflects 72% across c and 63% along c, a contrast of 10 points by the unrounded values.", "The absorption of a small sphere of it in water has no strong, clear peak between 0.5 and 5 eV, but rises to 108 μm² per μm³ by 5 eV. The sphere's plasmon needs ε₁ near −3.5 and a small ε₂.", "From 1.09 eV to 1.61 eV, ε₁ is negative for one polarisation and positive for another, and that is the widest of several such stretches. But to count as hyperbolic it has to be larger in size than ε₂ in both, and no such range is 0.05 eV wide. Within that stretch it comes nearest at 1.25 eV, where ε is 10 + 30i across c and −7.4 + 20i along c."]}, "run_times": {"this_property": ["r²SCAN single point with independent-particle optics (6 atoms, 640 k-points, 84 bands, k·p interpolation between the k-points): 20 s on 4 vCPUs (AMD EPYC)."]}}